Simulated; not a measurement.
{"step": "CHOH* → CH* + OH*", "face": "γ-TiAl(110)", "about": "Part of a network of reactions for the thermal atomic layer deposition of TiAl on itself. The slab was cut from the crystal at rev-vdW-DF2's lattice (a = 2.808, c = 4.064 Å), and is 8.4 Å thick, with its lowest 57% of atoms held and Al outermost. Its indices are those of the usual four-atom cell, whose a is √2 times that one. In rev-vdW-DF2 it had the lowest surface energy, by only 1 to 3%, of 8 endings of 5 low-index faces that aren't polar, each in its smallest cell, at chemical potentials midway between those of the film's equilibria with its two neighbouring solids. In rev-vdW-DF2's tests of this slab with Cl, CO and an adatom, a finer k-mesh than the energies' moved an energy of adsorption by up to 0.02 eV (1.3%), a wider cell (where the site was the same) by 0.02 eV (1.4%), and more held layers by 0.09 eV (6.0%), where the percentages are of those energies' mean size. The film is taken to be this form of the crystal, though it may grow in another, or be amorphous. The clean slab has no moment in rev-vdW-DF2, but r²SCAN+rVV10 has a magnetic state that is 5 meV an atom lower, which isn't used.", "method": "Plane-wave PAW DFT in our DFT code. rev-vdW-DF2 made the structures and vibrations, from starts that learned potentials proposed, and r²SCAN+rVV10, optB88-vdW and RPBE are single points on those structures. optB88-vdW is close kin to rev-vdW-DF2, so their agreement shows little, and RPBE has no dispersion, so it binds large fragments too weakly. A star marks what is adsorbed. Each fragment is alone in its cell on a clean face, where a film that grows is crowded and rough. Energies are electronic, with no zero-point energy unless they say so. The slab is Al48Ti36, with its lowest 48 atoms held, in a cell of 1.37 nm² by 25 Å, with a dipole correction. Its k-mesh is 2×2 shifted for structures and 3×3 for energies, which are extrapolated from a Gaussian smearing of 0.2 eV. Each energy had a search for lower electronic states. rev-vdW-DF2's also tested for a magnet, and the other methods have spin only where it found one. Wavenumbers are with the slab held still, so by the reduced mass the stretch of a bond to one of its atoms is too low, by up to about half where that atom is much the lighter. Reactants and products are each at their lowest found, and apart, from runs that aren't among those timed here. Atoms count as bonded within 1.22 times the sum of their covalent radii plus 0.1 Å, and hollows of different stacking aren't told apart.", "search": "The learned potential PET-MAD began 18 scans and 40 guesses with the bonds half made, and refined the lowest, which it also tried at 24 other places. Another learned potential climbed from 32 copies of the lowest tops. DFT tried 2 of the lowest paths, and a lower one may exist. Moves between sites and conformers are taken to be faster than the step. One calculator jumped between all these structures, which is the likely cause of any warning on its trajectory's energy.", "known_errors": ["Against 15 barriers of small molecules on Ru, Rh, Ir and NiAl, derived from measurements (three are those of functionals that match molecular beams, one of them RPBE), the mean absolute error was 0.41 eV (46% of the mean size) in rev-vdW-DF2, 0.50 (55%) in r²SCAN+rVV10, 0.35 (39%) in optB88-vdW and 0.16 (18%) in RPBE. On average rev-vdW-DF2 put the 7 from the gas 0.56 eV (77%) too low, the 5 splittings on the surface 0.29 eV (31%) too low and the 3 recombinations 0.28 eV (22%) too high. In rev-vdW-DF2, 29 differences between them of over 0.2 eV (0.87 on average) were 58% off, and 86% had the right sign. So rev-vdW-DF2 missed our pass mark (0.2 eV and 25%, with differences under 50% off and 85% right in sign). RPBE met it. Trends between faces are barely tested. No measured case had a halogen, a precursor or a large ligand, or was on Mo or a silicide.", "A random 162 steps were searched again on PET-MAD alone, about three times as hard and from another seed. In rev-vdW-DF2 its top was over 0.1 eV lower (about 14% of a typical barrier) in 24, and that much higher in 11. Only 10 of the lower ones were converged saddles that lead to the products, and those were at most 0.5 eV lower.", "As a test of the program alone, VASP made r²SCAN+rVV10 single points on the same structures for 1099 steps of smaller fragments without spin. Its barriers differed from our DFT code's by a mean 0.004 eV (0.6% of their mean size), and by at most 0.03."], "outcome": "The top is a saddle that was converged on DFT's forces, with a negative curvature along its mode. DFT relaxations from its two sides gave the structures before and after it. Those could stop at 0.05 eV/Å, so either may be a shelf and no true minimum.", "top_above_the_reactants_eV": {"rev-vdW-DF2": 0.02, "r²SCAN+rVV10": 0.03, "optB88-vdW": 0.0, "RPBE": 0.02, "range": "0.03 eV, of values near zero (0.03 eV without RPBE)"}, "reaction_energy_eV": {"rev-vdW-DF2": -2.08, "r²SCAN+rVV10": -2.22, "optB88-vdW": -2.17, "RPBE": -2.05, "range": "0.17 eV, 8% of their mean size (0.14 eV without RPBE)", "signs": "agree"}, "rates": {"about": "By transition-state theory, at kT/h over the highest in free energy of the top and the two sides, with no tunnelling, diffusion or count of equivalent paths. Where two fragments meet, a constant is per site, and is to be multiplied by both coverages. The adsorbate's atoms vibrate harmonically on a rigid slab, with imaginary modes and those under 50 cm⁻¹ raised to that, which understates the entropy of what is loosely bound.", "°C": [200, 300, 400], "forward": {"rev-vdW-DF2_zero_point_change_to_the_top_eV": -0.03, "rev-vdW-DF2_prefactor_over_the_top_at_300_°C_per_s": "5.3e+12", "log10_rate_constant_per_s": {"rev-vdW-DF2": [12.8, 12.8, 12.8], "r²SCAN+rVV10": [12.7, 12.8, 12.8], "optB88-vdW": [13.0, 13.0, 13.0], "RPBE": [12.8, 12.8, 12.9], "range": [0.3, 0.2, 0.2], "range_without_RPBE": [0.3, 0.2, 0.2]}}, "backward": {"rev-vdW-DF2_zero_point_change_to_the_top_eV": 0.01, "rev-vdW-DF2_prefactor_over_the_top_at_300_°C_per_s": "2.6e+12", "log10_rate_constant_per_s": {"rev-vdW-DF2": [-10.1, -6.2, -3.4], "r²SCAN+rVV10": [-11.6, -7.5, -4.5], "optB88-vdW": [-10.8, -6.8, -3.9], "RPBE": [-9.7, -5.8, -3.1], "range": [1.9, 1.7, 1.4], "range_without_RPBE": [1.5, 1.3, 1.1]}}}, "in_rev-vdW-DF2": {"apart": {"CHOH*": "C to 2 Al and 2 Ti; H to 1 Ti; O to 1 Al", "CH*": "C to 2 Al and 2 Ti", "OH*": "O to 2 Al"}, "along_the_path": {"before": {"eV_against_the_top_on_the_structures_mesh": -0.02, "parting_C1–O3_Å": 1.54, "bonded": "C to 2 Al and 2 Ti; H to 1 Ti; O to 1 Al"}, "top": {"eV_against_the_top_on_the_structures_mesh": 0.0, "parting_C1–O3_Å": 1.71, "bonded": "C to 2 Al and 2 Ti; H to 1 Ti; O to 1 Al"}, "after": {"eV_against_the_top_on_the_structures_mesh": -1.71, "parting_C1–O3_Å": 3.13, "bonded": "C to 2 Al and 2 Ti; O to 1 Al"}}, "at_the_top": {"bonds_to_the_slab_Å": {"C1–Ti(s)": [2.11, 2.17], "C1–Al(s)": [2.11, 2.21], "H2–Ti(s)": [1.94], "O3–Al(s)": [1.94]}, "own_bonds_Å": {"C1–H2": 1.16, "C1–O3": 1.71, "O3–H4": 0.98}, "bader_charge_e": -1.87, "bader_charges_e": {"C1": -1.27, "H2": -0.03, "O3": -1.12, "H4": 0.55}, "work_function_eV": {"clean": 4.29, "with_it": 4.18}, "d_band_centre_of_the_bonded_atoms_when_clean_eV": 1.13, "largest_move_of_a_slab_atom_Å": 0.25, "wavenumbers_cm-1": "290i 162 321 375 418 463 668 677 918 1374 2325 3548", "structure_Å": "C1 0.00 0.00 0.33; H2 -0.11 -1.12 0.58; O3 0.98 0.15 1.72; H4 0.82 1.07 2.00; Ti(s) 0.14 -1.40 -1.32; Ti(s) 0.06 1.40 -1.25; Al(s) 2.20 0.07 0.21; Al(s) -2.10 0.12 0.12"}}, "run_times": ["a search for a fragment's poses with the learned potential PET-MAD (88 atoms): 172 s on 16 vCPUs (AMD EPYC).", "a search for a step's saddles with the learned potential PET-MAD (88 atoms): 1,630 s on 16 vCPUs (Intel Xeon).", "rev-vdW-DF2 search for a saddle and its ends in our DFT code, with the learned potential PET-MAD choosing the steps (88 atoms): 611 s on 16 vCPUs (Intel Xeon).", "rev-vdW-DF2 relaxation of a slab in our DFT code (84 atoms): 24 s on 16 vCPUs (AMD EPYC).", "rev-vdW-DF2 single point on a slab in our DFT code, with a search for lower electronic states, 3 runs (84 to 88 atoms): 22 to 276 s each on 16 vCPUs (AMD EPYC).", "r²SCAN+rVV10 single point on a slab in our DFT code, with a search for lower electronic states, 2 runs (84 to 88 atoms): 85 to 154 s each on 16 vCPUs (AMD EPYC).", "optB88-vdW single point on a slab in our DFT code, with a search for lower electronic states, 2 runs (84 to 88 atoms): 35 to 137 s each on 16 vCPUs (AMD EPYC, Intel Xeon).", "RPBE single point on a slab in our DFT code, with a search for lower electronic states, 2 runs (84 to 88 atoms): 26 to 53 s each on 16 vCPUs (AMD EPYC).", "searches for saddles and their ends with a learned potential, and not DFT (88 atoms): 20 s on one shared H100.", "rev-vdW-DF2 force constants of an adsorbate by finite differences in our DFT code (88 atoms): 711 s on 16 vCPUs (Intel Xeon)."]}